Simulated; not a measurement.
{"formula": "La5NbN6", "space_group": "C2/m", "property": "optical response and colour of a metal", "method": {"name": "r²SCAN", "program": "dft", "known_error": "In our tests on 21 metals, its reflectance near 633 nm missed the measured one by 4 percentage points in the median, but by 19 to 28 in copper, TiN and AuAl₂, and in an earlier test by 38 in VN."}, "notes": ["The spectrum is that of independent particles, without local fields or spin–orbit coupling. The free electrons' damping isn't calculated, but taken as 0.1 eV. The transitions between bands are smeared by 0.1 eV, and their lifetimes, which would smooth peaks and dips, are left out.", "A reflectance is a flat surface's at normal incidence, and the colour is that of its mirror reflection in daylight. They and ε are means over polarisations. The film is free-standing and has that mean ε, and the sunlight is AM1.5G. The sphere is far smaller than the wavelength, and a value for a range is a mean over photon energy.", "r²SCAN misplaces the f levels of La, so the transitions from or to them are unreliable.", "The lowest plasmon is taken as the first energy at which ε₁ rises through zero with an ε₂ under 2, or under 5 if that zero is sharp. The strongest peak of energy loss can lie far higher."], "values": {"unscreened_plasma_energy_of_free_electrons_eV": 3.59, "least_unscreened_plasma_energy_over_polarisations_eV": 3.33, "polarisation_of_plasmon_and_onset": "in the direction in which the crystal conducts best", "lowest_plasmon_eV": 1.46, "interband_onset_eV": null, "width_of_clear_window_above_plasmon_eV": 0.24, "reflectance_percent": {"450 nm": 27, "550 nm": 24, "633 nm": 21, "650 nm": 20}, "permittivity_at_633_nm": {"ε1": 5.8, "ε2": 3.1}, "interband_ε2": {"0.5 eV": 19, "0.75 eV": 9.0, "1 eV": 5.4, "1.25 eV": 3.2, "1.5 eV": 1.9, "2 eV": 3.0, "3 eV": 5.5, "5 eV": 9.0}, "colour_CIELAB": {"L*": 56, "a*": -3, "b*": -5, "C*": 6}, "sunlight_absorbed_by_an_opaque_piece_percent": 64, "daylight_through_a_10_nm_film_percent": 63, "width_of_hyperbolic_range_eV": 0.0, "absorption_of_a_small_sphere_in_water_um2_per_um3": {"400 to 700 nm": 9.5, "700 to 1350 nm": 17}, "mean_interband_ε2_from_800_to_2500_nm": 6.9}, "structure": {"cell": {"a": 6.252, "b": 10.851, "c": 6.2, "beta": 109.25}, "sites": [["La", "2a", 0, 0, 0], ["La", "4g", 0, 0.3373, 0], ["La", "4h", 0, 0.1675, 0.5], ["Nb", "2d", 0, 0.5, 0.5], ["N", "4i", 0.2841, 0, 0.7303], ["N", "8j", 0.2169, 0.357, 0.7184]], "relaxed_in": "r²SCAN", "starting_structure": "a calculated one from the Alexandria database"}, "ground_state": {"method": "r²SCAN", "program": "dft", "energy_above_hull_meV_per_atom": 53, "magnetic_order": "none"}, "notes_on_the_results": {"notes": ["The free electrons' plasma energy is 3.59 eV (3.9 at 48° from c, 3.5 at 29° from a and 3.3 along b). The plasmon is given for light polarised in the direction in which the crystal conducts best. With the transitions between bands, the lowest plasmon lies at 1.46 eV, where that polarisation's ε₁ rises through zero and ε₂, with the free electrons' part, is 1.2.", "Up to 8 eV, the mean ε₂ of the transitions between bands has a local peak of 9.0 at 5.0 eV. For light polarised in the direction in which the crystal conducts best, the ε₂ of the transitions between bands is already over 1 at 0.3 eV, the lowest energy that is looked at, so no onset is given. But it falls under 1 higher up. Counting only energies below 5 eV, it stays there longest from 1.26 eV, and that stretch ends at 1.70 eV. It stays under 1 from the plasmon up to 1.70 eV, which is a clear window of 0.24 eV.", "At 633 nm, depending on the polarisation, the reflectance runs from 19 to 22%, a contrast of 2 points by the unrounded values.", "Between 0.5 and 5 eV, a small sphere of it in water absorbs with its most prominent peak at 1.28 eV, where its cross-section for each volume is 46 μm² per μm³ and ε is −3.3 + 1.7i for the polarisation that absorbs most. The sphere's plasmon needs ε₁ near −3.5 and a small ε₂."]}, "run_times": {"this_property": ["r²SCAN single point with independent-particle optics (12 atoms, 288 k-points, 176 bands, k·p interpolation between the k-points): 64 s on 16 vCPUs (AMD EPYC)."]}}